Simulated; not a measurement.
{"formula": "CuZn2InS4", "space_group": "I-42m", "property": "point defect", "of": {"defect": "N on S's site"}, "method": {"name": "r²SCAN supercell at one k-point, searched from several starting structures in PBEsol, corrected for its size, and set against HSE06's band edges", "program": "VASP 6.6.1, with our DFT code for the band edges and the permittivity, and pydefect 0.10.1 for the correction", "known_error": "Twenty-four acceptors' levels were 0.26 eV from measured ones on average, and mostly too deep, and localised holes were up to 0.8 eV too deep; formation energies were 0.5 eV off for Schottky and Frenkel pairs, nearly all in halides, and a like calculation of neutral oxygen vacancies was 0.8 eV off."}, "notes": ["Charges from +1 to −1 were calculated, in a supercell of 48 atoms whose images lie 10.2 Å apart. There, at one mean-value k-point, away from Γ, VASP relaxed ten defect structures with PBEsol, and then, with r²SCAN, the best at each charge that the defect held. A relaxation stops, often at its first step in the second functional, once it is predicted to gain under 4 meV more in the first or 8 meV in the second, and that gain is counted. One that runs out of steps may have up to 50 meV left. The size correction (after Kumagai and Oba) uses a static permittivity of 9.5 to 9.8 by axis.", "N₂ is taken as no richer than at 1000 K and 1 bar, and all else is at 0 K.", "Only the nearest neighbours are listed, so longer bonds may be left out.", "The remaining notes are on the crystal's structure and ground state.", "r²SCAN puts Cu's and Ag's filled d levels too high, so such a compound's gap is typically 0.6 to 1.1 eV too narrow, and can close."], "caution": "Some of these results are doubtful; see the notes after them.", "values": {"host_band_gap_eV": 2.04, "stable_charges": [0, -1], "further_charges_may_be_stable": true, "transition_levels": [{"charges": "0/-1", "above_valence_band_eV": 0.59, "below_conduction_band_eV": 1.45, "kind": "hole localised at the defect"}], "formation_energy_with_fermi_level_at_valence_band_top_eV": {"0": 2.84, "-1": 3.43}, "formation_energy_with_fermi_level_in_mid_gap_eV": 2.41, "growth_for_these_energies": {"favours_the_defect": "most", "chemical_potentials_from_elements_at_0_K_eV": {"N": -1.03, "S": -1.16}, "in_equilibrium_with": ["elemental Cu", "N₂ gas at 1000 K and 1 bar", "solid CuInS₂ from the Materials Project", "solid InS from the Materials Project"]}, "unpaired_electrons": {"0": 1, "-1": 0}, "capture_of_a_carrier": {"charge_before": 0, "captures": "electron", "zero_phonon_line_eV": 1.45, "relaxation_energy_eV": 0.19, "mean_phonon_energy_meV": 33, "huang_rhys_factor": 5.7, "classical_barrier_to_nonradiative_capture_eV": 2.12, "emission_peak_if_radiative_eV": 1.27, "emission_width_at_300_K_eV": 0.25}}, "structure": {"cell": {"a": 5.454, "c": 10.958}, "sites": [["Cu", "2a", 0, 0, 0], ["Zn", "4d", 0, 0.5, 0.25], ["In", "2b", 0, 0, 0.5], ["S", "8i", 0.2362, 0.2362, 0.1286]], "relaxed_in": "r²SCAN", "starting_structure": "a calculated one from the Materials Project"}, "ground_state": {"method": "r²SCAN", "program": "our DFT code", "energy_above_hull_meV_per_atom": 5, "magnetic_order": "none"}, "notes_on_the_results": {"notes": ["Aligned by the mean electrostatic potential, HSE06's valence-band top lies 0.67 eV below r²SCAN's, and its conduction-band bottom 0.16 eV above r²SCAN's, whose gap is 1.21 eV with the supercell's settings. Unless it is said below, a deep level stays put while those edges move, so its depth changes by that edge's shift.", "At the level (0/−1) the hole is localised on a single Cu (one with 1 N and 3 S neighbours). Its energy is taken from the orbital that it empties, in the distorted cell with that orbital filled, since r²SCAN would spread it out, and moves with the valence-band top from r²SCAN to HSE06. It isn't known whether the defect can turn positive, since no starting structure put a second hole into the first one's distortion.", "At a charge of −1, it has 2 Zn at 1.96 Å, 1 Cu at 1.98 Å and 1 In at 2.10 Å, where S had 1 Cu at 2.30 Å, 2 Zn at 2.34 Å and 1 In at 2.48 Å. At a charge of 0 the defect has the localised hole. 68% of its orbital is on one Cu. The Cu's bond to N, of 1.98 Å, shortens by 0.03 Å, and its 3 bonds to S, of 2.39 to 2.43 Å, change by between −0.05 and +0.15 Å.", "These energies put the crystal 5 meV per atom above its competing phases of other formulas, which is within the functional's error, so it is taken as level with them, which narrows the chemical potentials' range or fixes them.", "At a charge of 0 the defect can capture an electron from the conduction-band bottom, which frees 1.45 eV. The atoms then move, by 1.7 amu^½ Å in mass-weighted distance, and give 0.19 eV to phonons, so the emission peaks at 1.27 eV. Of that relaxation, 0.09 eV is the correction for the cell's size, mostly for the ions' polarisation beyond it. The motion and its forces are only those within the cell. By the forces that set off that motion, the phonons' mean energy is 33 meV, and so the Huang–Rhys factor is 5.7. That makes the band 0.19 eV wide at half its height in the cold, and 0.25 eV at 300 K. The two states' parabolas cross 2.1 eV up, which is the classical barrier to capture without light. Any error in HSE06's gap passes into these energies. Stiff modes rule the phonons' mean energy, so the Huang–Rhys factor is a lower bound. In our tests in GaN, this method's emission peaks were 0.15 to 0.9 eV too low."]}, "run_times": {"this_property": ["Our DFT code, r²SCAN single point (8 atoms, 75 k-points): 5 s on 4 vCPUs (Intel Xeon 6975P-C).", "Our DFT code, HSE06 single point (8 atoms, 5×5×5 k-mesh): 33 s on 16 vCPUs (AMD EPYC).", "Our DFT code, r²SCAN single point with band energies (8 atoms, 147 k-points, bands at 4 k-points): 5 s on 4 vCPUs (Intel Xeon 6975P-C).", "Our DFT code, r²SCAN DFPT Γ-point phonons, permittivity and Born charges with their ground state (8 atoms, 147 k-points, further k-points of its own for the field's response): 79 s on 4 vCPUs (Intel Xeon 6975P-C).", "pydefect, finite-size charge corrections, 14 runs: 2 to 4 s each on 4 vCPUs (Intel Xeon), summing to 31 s.", "Its runs, timed or not, include those on the perfect crystal, and any on an element, but not those behind its hull of competing phases."]}}